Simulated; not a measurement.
{"formula": "CsRbPb2F6", "space_group": "Amm2", "property": "refractive index and optical absorption", "method": {"name": "r²SCAN by independent particles, moved to HSE06's gap, without excitons, local fields, phonons or spin–orbit coupling", "program": "dft", "known_error": "In our tests on 54 crystals with direct gaps over 1.2 eV, it missed the refractive index measured below the gap by 3% on average, while Abbe numbers were about a quarter too high, and absorption near the edge was often only half the measured."}, "notes": ["If p, d or f levels of Pb form a band edge, spin–orbit coupling mixes them, which can brighten a weak or forbidden transition, though not one that parity forbids, and can shrink the spread between polarisations.", "The onsets share the error of HSE06's gap. In our tests on ten halides of Tl or Pb, HSE06 without spin–orbit coupling missed the measured gap by 0.3 eV on average, either way.", "In our tests on five halides of Tl or Pb, HSE06's gap with the coupling was 0.4 to 1.0 eV narrower than the measured one.", "Coordinates of k are in the reciprocal axes of the conventional cell.", "The remaining notes are on the crystal's structure and ground state.", "Without spin–orbit coupling, the gap in r²SCAN of a halide of Tl or Pb is typically about 10% too narrow.", "With spin–orbit coupling a gap in r²SCAN is usually too narrow, so it needn't be nearer the real one than the gap without."], "caution": "Some of these results are doubtful; see the notes after them.", "values": {"refractive_index_at_long_wavelengths": 1.65, "electronic_permittivity": 2.74, "refractive_index_at_589_nm": 1.68, "refractive_index_at_589_nm_by_polarisation": {"along a": 1.69, "along b": 1.69, "along c": 1.67}, "birefringence_at_long_wavelengths": 0.017, "birefringence_at_589_nm": 0.021, "abbe_number": 31, "onset_of_direct_absorption_at_1_per_μm_eV": 4.97, "onset_above_band_gap_eV": 0.36, "onset_of_direct_absorption_at_10_per_μm_eV": 5.4, "direct_absorption_at_589_nm_per_μm": 0, "efficiency_of_an_ideal_solar_cell_0.5_μm_thick_by_direct_absorption_percent": 0.0}, "structure": {"cell": {"a": 4.765, "b": 9.243, "c": 9.927}, "sites": [["Cs", "2a", 0, 0, 0], ["Rb", "2a", 0, 0, 0.436], ["Pb", "4e", 0.5, 0.24, 0.7311], ["F", "2b", 0.5, 0, 0.2087], ["F", "2b", 0.5, 0, 0.8261], ["F", "4d", 0, 0.2375, 0.2581], ["F", "4e", 0.5, 0.198, 0.4499]], "relaxed_in": "r²SCAN", "starting_structure": "a calculated one, made by putting other elements into a structure from the Materials Project or the Crystallography Open Database and relaxing it with the learned potential PET-OMat"}, "ground_state": {"method": "r²SCAN", "program": "dft", "energy_above_hull_meV_per_atom": 16, "magnetic_order": "none"}, "notes_on_the_results": {"notes": ["Every transition is moved up by 0.65 eV, which makes the least direct gap 4.81 eV, as in HSE06. The band gap in HSE06 is 4.61 eV, and without phonons nothing is absorbed between the two.", "The transition across r²SCAN's least direct gap, at the zone-boundary point k = (0.5, 0, 0), is forbidden or nearly so: its Kane energy 2|p|²/m is under 0.01 eV. The first transition at that point whose mean Kane energy is 1 eV or more lies 0.17 eV higher.", "Some polarisation reaches 1 per μm at 4.93 eV, and at 5.38 eV all of them do, a spread of 0.45 eV. By axis, it is first reached at 4.93 eV along a, 4.98 eV along b and 5.38 eV along c.", "Up to 12 eV, the mean ε₂, smoothed by 0.1 eV, has peaks of 4.0 at 6.1 eV and 2.6 at 8.4 eV.", "Spin–orbit coupling, which is left out, narrows the least direct gap by 0.74 eV, and may move the onsets by as much.", "The remaining notes are on the crystal's structure and ground state.", "The crystal's relaxation moved far from the starting structure."]}, "run_times": {"this_property": ["HSE06 single point with band energies (10 atoms, 36 k-points, bands at 4 k-points): 16 s on 16 vCPUs (Intel Xeon).", "r²SCAN single point with independent-particle optics (10 atoms, 72 k-points, 36-point k-mesh for the optics, 86 bands, k·p interpolation between the k-points): 93 s on 4 vCPUs (Intel Xeon).", "r²SCAN single point with independent-particle optics (10 atoms, 72 k-points, 1 k-point for the optics, 22 empty bands): 33 s on 4 vCPUs (Intel Xeon).", "Together these used 13 vCPU-minutes."]}}